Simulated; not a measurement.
{"step": "Hf(N(CH3)2)(NH)* → Hf(NH)* + N(CH3)2*", "face": "HfN(100)", "about": "Part of a network of reactions for the thermal atomic layer deposition of HfN on itself. The slab was cut from the crystal at rev-vdW-DF2's lattice (a = 4.529 Å), and is 6.9 Å thick, with its lowest 50% of atoms held and Hf and N outermost. In rev-vdW-DF2 it had the lowest surface energy of 6 endings with the film's own formula, of 6 low-index faces that aren't polar, each in its smallest cell. In rev-vdW-DF2's tests of this slab with Cl, CO and an adatom, a finer k-mesh than the energies' moved an energy of adsorption by up to 0.02 eV (1.1%), a wider cell (where the site was the same) by 0.01 eV (0.6%), and more held layers by 0.07 eV (3.0%), where the percentages are of those energies' mean size. Its low work function can bring the program's warning of density in the vacuum, but 7.5 Å more vacuum moved the energies of NH₃, NH₂ and Br by at most 0.001 eV (0.1% of their binding). Vibrations are taken on a rigid slab, so by the reduced mass the stretch of a bond to one of its N, other than H's, can be a quarter or more too low.", "method": "Plane-wave PAW DFT in our DFT code. rev-vdW-DF2 made the structures and vibrations, from starts that learned potentials proposed, and r²SCAN+rVV10, optB88-vdW and RPBE are single points on those structures. optB88-vdW is close kin to rev-vdW-DF2, so their agreement shows little, and RPBE has no dispersion, so it binds large fragments too weakly. A star marks what is adsorbed. Each fragment is alone in its cell on a clean face, where a film that grows is crowded and rough. Energies are electronic, with no zero-point energy unless they say so. The slab is Hf40N40, with its lowest 40 atoms held, in a cell of 1.03 nm² by 25 Å, with a dipole correction. Its k-mesh is 2×2 shifted for structures and 3×3 for energies, which are extrapolated from a Gaussian smearing of 0.2 eV. Each energy had a search for lower electronic states. rev-vdW-DF2's also tested for a magnet, and the other methods have spin only where it found one. Wavenumbers are with the slab held still, so by the reduced mass the stretch of a bond to one of its atoms is too low, by up to about half where that atom is much the lighter. Reactants and products are each at their lowest found, and apart, from runs that aren't among those timed here. Atoms count as bonded within 1.22 times the sum of their covalent radii plus 0.1 Å, and hollows of different stacking aren't told apart.", "search": "The learned potential PET-MAD began 18 scans and 40 guesses with the bonds half made, and refined the lowest, which it also tried at 24 other places. Another learned potential climbed from 32 copies of the lowest tops. DFT tried 1 of the lowest paths, and a lower one may exist. Moves between sites and conformers are taken to be faster than the step. One calculator jumped between all these structures, which is the likely cause of any warning on its trajectory's energy.", "known_errors": ["Against 15 barriers of small molecules on Ru, Rh, Ir and NiAl, derived from measurements (three are those of functionals that match molecular beams, one of them RPBE), the mean absolute error was 0.41 eV (46% of the mean size) in rev-vdW-DF2, 0.50 (55%) in r²SCAN+rVV10, 0.35 (39%) in optB88-vdW and 0.16 (18%) in RPBE. On average rev-vdW-DF2 put the 7 from the gas 0.56 eV (77%) too low, the 5 splittings on the surface 0.29 eV (31%) too low and the 3 recombinations 0.28 eV (22%) too high. In rev-vdW-DF2, 29 differences between them of over 0.2 eV (0.87 on average) were 58% off, and 86% had the right sign. So rev-vdW-DF2 missed our pass mark (0.2 eV and 25%, with differences under 50% off and 85% right in sign). RPBE met it. Trends between faces are barely tested. No measured case had a halogen, a precursor or a large ligand, or was on Mo or a silicide.", "In all 26 whole reactions that were checked against tabulated enthalpies (of metal halides, carbonyls and RuO₄), all four methods put the way from the gaseous precursor to the film too far uphill, by a mean 1.6 to 1.9 eV a molecule (47% to 57% of the mean size). Their spread doesn't show this error, and how it's shared among the steps is unknown.", "A random 162 steps were searched again on PET-MAD alone, about three times as hard and from another seed. In rev-vdW-DF2 its top was over 0.1 eV lower (about 14% of a typical barrier) in 24, and that much higher in 11. Only 10 of the lower ones were converged saddles that lead to the products, and those were at most 0.5 eV lower.", "As a test of the program alone, VASP made r²SCAN+rVV10 single points on the same structures for 1099 steps of smaller fragments without spin. Its barriers differed from our DFT code's by a mean 0.004 eV (0.6% of their mean size), and by at most 0.03."], "outcome": "The top is a saddle that was converged on DFT's forces, with a negative curvature along its mode. DFT relaxations from its two sides gave the structures before and after it. Those could stop at 0.05 eV/Å, so either may be a shelf and no true minimum.", "top_above_the_reactants_eV": {"rev-vdW-DF2": 1.3, "r²SCAN+rVV10": 1.39, "optB88-vdW": 1.3, "RPBE": 1.31, "range": "0.09 eV, 7% of their mean size (0.09 eV without RPBE)"}, "reaction_energy_eV": {"rev-vdW-DF2": 1.08, "r²SCAN+rVV10": 1.16, "optB88-vdW": 1.05, "RPBE": 0.83, "range": "0.33 eV, 32% of their mean size (0.11 eV without RPBE)", "signs": "agree"}, "rates": {"about": "By transition-state theory, at kT/h over the highest in free energy of the top and the two sides, with no tunnelling, diffusion or count of equivalent paths. Where two fragments meet, a constant is per site, and is to be multiplied by both coverages. The adsorbate's atoms vibrate harmonically on a rigid slab, with imaginary modes and those under 50 cm⁻¹ raised to that, which understates the entropy of what is loosely bound.", "°C": [200, 300, 400], "forward": {"rev-vdW-DF2_zero_point_change_to_the_top_eV": -0.05, "rev-vdW-DF2_prefactor_over_the_top_at_300_°C_per_s": "4.5e+12", "log10_rate_constant_per_s": {"rev-vdW-DF2": [-0.7, 1.6, 3.3], "r²SCAN+rVV10": [-1.7, 0.9, 2.6], "optB88-vdW": [-0.7, 1.7, 3.3], "RPBE": [-0.8, 1.6, 3.3], "range": [1.0, 0.8, 0.7], "range_without_RPBE": [1.0, 0.8, 0.7]}}, "backward": {"rev-vdW-DF2_zero_point_change_to_the_top_eV": 0.01, "rev-vdW-DF2_prefactor_over_the_top_at_300_°C_per_s": "1.1e+11", "log10_rate_constant_per_s": {"rev-vdW-DF2": [8.6, 9.0, 9.2], "r²SCAN+rVV10": [8.6, 9.0, 9.2], "optB88-vdW": [8.3, 8.7, 9.0], "RPBE": [5.9, 6.7, 7.4], "range": [2.7, 2.3, 1.8], "range_without_RPBE": [0.3, 0.3, 0.2]}}}, "in_rev-vdW-DF2": {"apart": {"Hf(N(CH3)2)(NH)*": "Hf to 4 Hf and 1 N; N to 1 Hf (×2)", "Hf(NH)*": "Hf to 4 Hf and 1 N; N to 1 Hf", "N(CH3)2*": "N to 1 Hf"}, "along_the_path": {"before": {"eV_against_the_top_on_the_structures_mesh": -1.3, "parting_Hf1–N6_Å": 2.27, "bonded": "Hf to 4 Hf and 1 N; N to 1 Hf (×2)"}, "top": {"eV_against_the_top_on_the_structures_mesh": 0.0, "parting_Hf1–N6_Å": 3.31, "bonded": "Hf to 4 Hf and 1 N; N to 2 Hf; N to 1 Hf"}, "after": {"eV_against_the_top_on_the_structures_mesh": -0.07, "parting_Hf1–N6_Å": 3.91, "bonded": "Hf to 4 Hf and 1 N; N to 2 Hf; N to 1 Hf"}}, "at_the_top": {"bonds_to_the_slab_Å": {"Hf1–N(s)": [2.09], "Hf1–Hf(s)": [3.09, 3.09, 3.15, 3.26], "N6–Hf(s)": [2.36, 2.72], "N11–Hf(s)": [2.13]}, "own_bonds_Å": {"C2–H5": 1.14, "C2–N6": 1.44, "N6–C7": 1.47, "Hf1–N11": 1.96}, "bader_charge_e": -0.82, "bader_charges_e": {"Hf1": 1.06, "C2": 0.31, "N6": -1.16, "C7": 0.32, "N11": -1.46}, "work_function_eV": {"clean": 2.87, "with_it": 2.84}, "d_band_centre_of_the_bonded_atoms_when_clean_eV": 1.44, "largest_move_of_a_slab_atom_Å": 0.24, "wavenumbers_cm-1": "64i 61 85 99 126 152 163 196 240 274 281 295 324 434 476 546 639 898 1011 1064 1097 1119 1172 1350 1371 1384 1422 1431 1449 2461 2822 2845 2865 2939 2956 3419", "structure_Å": "Hf1 0.00 0.00 2.10; C2 -0.33 2.95 2.91; H3 -1.27 2.77 2.36; H4 -0.48 3.76 3.65; H5 -0.17 2.03 3.56; N6 0.77 3.21 2.01; C7 1.94 3.50 2.85; H8 2.25 2.62 3.46; H9 1.74 4.33 3.56; H10 2.80 3.80 2.23; N11 -0.72 -1.82 2.18; H12 -0.91 -2.43 2.98; Hf(s) 2.22 -1.07 -0.03; Hf(s) -0.89 -2.17 0.09; Hf(s) 1.16 2.03 0.01; Hf(s) -1.97 0.97 -0.07; N(s) 0.12 -0.07 0.01; Hf(s) 0.17 4.91 -0.03"}}, "run_times": ["a search for a fragment's poses with the learned potential PET-MAD (92 atoms): 546 s on 16 vCPUs (Intel Xeon).", "a search for a step's saddles with the learned potential PET-MAD (92 atoms): 1,705 s on 16 vCPUs (Intel Xeon).", "rev-vdW-DF2 search for a saddle and its ends in our DFT code, with the learned potential PET-MAD choosing the steps (92 atoms): 929 s on 16 vCPUs (Intel Xeon).", "rev-vdW-DF2 relaxation of a slab in our DFT code (80 atoms): 41 s on 16 vCPUs (AMD EPYC).", "rev-vdW-DF2 single point on a slab in our DFT code, with a search for lower electronic states, 3 runs (80 to 92 atoms): 50 to 641 s each on 16 vCPUs (AMD EPYC, Intel Xeon).", "r²SCAN+rVV10 single point on a slab in our DFT code, with a search for lower electronic states, 2 runs (80 to 92 atoms): 185 to 457 s each on 16 vCPUs (AMD EPYC, Intel Xeon).", "optB88-vdW single point on a slab in our DFT code, with a search for lower electronic states, 2 runs (80 to 92 atoms): 68 to 255 s each on 16 vCPUs (AMD EPYC).", "RPBE single point on a slab in our DFT code, with a search for lower electronic states, 2 runs (80 to 92 atoms): 60 to 146 s each on 16 vCPUs (AMD EPYC).", "searches for saddles and their ends with a learned potential, and not DFT (92 atoms): 23 s on one shared H100.", "rev-vdW-DF2 force constants of an adsorbate by finite differences in our DFT code, 2 runs (92 atoms): 834 to 1,041 s each on 16 vCPUs (AMD EPYC, Intel Xeon)."]}